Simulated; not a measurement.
{"formula": "Hf3Ru3GeSi2", "space_group": "P-62m", "property": "electric field gradients and quadrupole couplings", "method": {"name": "r²SCAN", "program": "dft", "known_error": "In our tests on 74 crystals, 83 quadrupole couplings of various elements lay typically 10% from the measured ones, and within 25% four times in five, though small ones can be far off."}, "notes": ["The gradients are for atoms at rest. Vzz is the tensor's principal value of largest size. A coupling is the size of eQVzz/h, for the isotope's tabulated quadrupole moment Q (Stone, IAEA, INDC(NDS)-0833, 2021).", "Spin–orbit coupling is left out, which can move the gradients at and beside Hf. In our tests it moved some heavy elements' by next to nothing, and Bi's in Bi₂Se₃ by over half."], "caution": "Some of these results are doubtful; see the notes after them.", "values": {"sites": {"Hf": {"Vzz_1e21_V_per_m2": -6.14, "asymmetry": 0.41, "isotope": "177Hf", "quadrupole_coupling_size_MHz": 501, "highest_NQR_line_MHz": 105}, "Ru": {"Vzz_1e21_V_per_m2": 3.82, "asymmetry": 0.16, "isotope": "101Ru", "quadrupole_coupling_size_MHz": 42.5, "highest_NQR_line_MHz": 12.7}, "Ge": {"Vzz_1e21_V_per_m2": -5.33, "asymmetry": 0.0, "Vzz_axis": "along c", "isotope": "73Ge", "quadrupole_coupling_size_MHz": 25.2, "highest_NQR_line_MHz": 4.21}, "Si": {"Vzz_1e21_V_per_m2": 0.03}}}, "structure": {"cell": {"a": 6.614, "c": 3.754}, "sites": [["Hf", "3f", 0.4206, 0, 0], ["Ru", "3g", 0.7494, 0, 0.5], ["Ge", "1a", 0, 0, 0], ["Si", "2d", "1/3", "2/3", 0.5]], "relaxed_in": "r²SCAN", "starting_structure": "a calculated one from the Open Quantum Materials Database"}, "ground_state": {"method": "r²SCAN", "program": "dft", "energy_above_hull_meV_per_atom": 58, "magnetic_order": "none"}, "notes_on_the_results": {"notes": ["By Löwdin's projections, Ge's p orbital along the axis of Vzz holds 1.00 electrons, and the two across it 1.00 each on average. These counts move charge from anions to cations, so they compare only between sites with like neighbours, and to about 0.03 electron. In our tests an imbalance of under 0.2 electron followed the gradient poorly.", "At Hf, Ru and Si, a coarser mesh of k-points may change the gradient by up to a quarter, or by 0.04 × 10²¹ V/m² where it is small.", "At Si the asymmetry comes out as 0.00. Only Vzz is given as a value, and it shows only that the gradient is near zero, since in a metal so small a one may be mostly the k-mesh's noise."]}, "run_times": {"this_property": ["r²SCAN single point with electric field gradients (9 atoms, 3,234 k-points): 26 s on 16 vCPUs (AMD EPYC).", "r²SCAN single point with electric field gradients (9 atoms, 1,700 k-points): 45 s on 4 vCPUs (AMD EPYC).", "r²SCAN single point (9 atoms, 832 k-points): 42 s on 4 vCPUs (AMD EPYC).", "Together these used 13 vCPU-minutes."]}}